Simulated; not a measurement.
{"formula": "Ba2Sn3O8", "space_group": "C2/m", "property": "point defect", "of": {"defect": "N on O's site", "site": ["O", "4i", 0.0914, 0, 0.4031]}, "method": {"name": "HSE06 supercell at one k-point, with the atoms held where r²SCAN left them after a search in PBEsol, and corrected for its size", "program": "VASP 6.6.1, with our DFT code for the band gap and the permittivities, and pydefect 0.10.1 for the correction", "known_error": "Only two deep acceptors' levels were checked, which were 0.06 and 0.13 eV deeper than measured."}, "notes": ["The remaining notes are on the crystal's structure and ground state.", "The gap in r²SCAN is typically 20 to 30% too narrow, by our tests."], "caution": "Some of these results are doubtful; see the notes after them.", "values": {"host_band_gap_eV": 3.87, "stable_charges": null, "transition_levels": [{"charges": "+3/+2", "above_valence_band_eV": 0.29, "below_conduction_band_eV": 3.58}, {"charges": "+2/0", "above_valence_band_eV": null, "below_conduction_band_eV": null}, {"charges": "0/-1", "above_valence_band_eV": 1.96, "below_conduction_band_eV": 1.9}]}, "structure": {"cell": {"a": 12.628, "b": 6.49, "c": 5.475, "beta": 110.01}, "sites": [["Ba", "4i", 0.2822, 0, 0.832], ["Sn", "2a", 0, 0, 0], ["Sn", "4h", 0, 0.2594, 0.5], ["O", "4i", 0.0914, 0, 0.4031], ["O", "4i", 0.3966, 0, 0.5215], ["O", "8j", 0.0929, 0.2169, 0.8853]], "relaxed_in": "r²SCAN", "starting_structure": "a calculated one, made by putting other elements into a structure from the Materials Project or the Crystallography Open Database and relaxing it with the learned potential PET-OMat"}, "ground_state": {"method": "r²SCAN", "program": "our DFT code", "energy_above_hull_meV_per_atom": 46, "magnetic_order": "none"}, "notes_on_the_results": {"notes": ["Charges from +3 to −1 were calculated, in a supercell of 65 atoms whose images lie 10.2 Å apart. There, at one mean-value k-point, away from Γ, VASP relaxed 18 defect structures with PBEsol, and then, with r²SCAN, the best at each charge that the defect held. A relaxation stops, often at its first step in the second functional, once it is predicted to gain under 4 meV more in the first or 8 meV in the second, and that gain is counted. One that runs out of steps may have up to 50 meV left. The size correction (after Kumagai and Oba) uses a static permittivity of 9.3 to 10.4 by axis. Of three sites it is on the one that is lowest at a charge of −1, by 0.54 and 0.60 eV in PBEsol. Its other charges were started only there, and on another site its levels may differ.", "VASP then ran HSE06 on five of the defect's structures and on the perfect cell, with the atoms held. Those are the states that were stable in r²SCAN or might become so, and the hybrid hasn't tested any other charge. The valence-band top is the perfect cell's highest level, moved by r²SCAN's step from its k-point to the true top, and the gap of 3.9 eV is HSE06's by our DFT code. These values leave out spin–orbit coupling, which hardly changes the ground state's gap.", "The study in r²SCAN has these doubts. The closed shell at a charge of +1 came out unstable beside a stable open one, from whose structure it wasn't started. So a lower form or spin of it may have been missed, and its energy and levels aren't settled. The hybrid ran only on its structures, so a level beside a charge of +1 isn't settled here either.", "As the Fermi level rises through the gap, the defect's charge seems to go from +3 to +2, then 0, then −1. (+3/+2) lies 0.29 eV above the valence-band top and 3.58 eV below the conduction-band bottom. (+2/0) isn't settled, and came out 0.85 eV above the valence-band top and 3.02 eV below the conduction-band bottom. It takes more than one electron at once (negative U), and there the charge +1 lies 0.39 eV higher. (0/−1) lies 1.96 eV above the valence-band top and 1.90 eV below the conduction-band bottom.", "Counting from the valence-band top, the study from r²SCAN's energies, in the same gap, has (+3/+2) at 0.35 eV; (+2/0) at 0.63 eV; (0/−1) at 2.02 eV. Not all of that study's levels are settled.", "At a charge of −1, it has 3 Sn at 2.09 to 2.16 Å and 1 Ba at 2.69 Å, where O had 3 Sn at 2.11 to 2.21 Å and 1 Ba at 2.73 Å. At a charge of 0, with one unpaired electron and 70% of the atoms' spin on one N, it has 3 Sn at 2.13 to 2.22 Å and 1 Ba at 2.79 Å, where O had 3 Sn at 2.11 to 2.21 Å and 1 Ba at 2.73 Å. At a charge of +2, with one unpaired electron and 90% of the atoms' spin on one N and one O, it has 1 O at 1.30 Å and 2 Sn at 2.07 Å, where O had 3 Sn at 2.11 to 2.21 Å and 1 Ba at 2.73 Å (of which 1 Ba is now 4.51 Å away and 1 Sn is now 3.55 Å away), and lies 2.0 Å off the site. At a charge of +3, it has 1 O at 1.22 Å and 2 Sn at 2.16 Å, where O had 3 Sn at 2.11 to 2.21 Å and 1 Ba at 2.73 Å (of which 1 Ba is now 4.59 Å away and 1 Sn is now 3.52 Å away), and lies 2.1 Å off the site.", "That near the valence-band top, and at so high a charge, (+3/+2) may not lie in the gap at all, given the error of the correction for the cell's size.", "At a charge of +2 and +3 it has moved so far that it is really an interstitial beside a vacancy. Only the nearest neighbours are listed, so longer bonds may be left out.", "In the study in r²SCAN, the last hole at a charge of +3 is bound hardly more deeply, if at all, than one that traps itself in the perfect crystal, which gains 0.63 eV with its self-interaction avoided. So it may belong or pass to the host, and that charge may not be stable. HSE06 often makes so wide a gap too narrow, by a few tenths of an eV or, in the widest, by over 2 eV, so levels may lie further from one edge or both than is given, and one just inside the true gap may be missed."]}, "run_times": {"this_property": ["Our DFT code, r²SCAN single point (13 atoms, 48 k-points): 6 s on 4 vCPUs (AMD EPYC 9R45).", "Our DFT code, HSE06 single point with band energies (13 atoms, 48 k-points, bands at 3 k-points): 82 s on 16 vCPUs (AMD EPYC).", "Our DFT code, r²SCAN single point with band energies (13 atoms, 100 k-points, bands at 4 k-points): 16 s on 4 vCPUs (AMD EPYC).", "Our DFT code, r²SCAN DFPT Γ-point phonons, permittivity and Born charges with their ground state (13 atoms, 48 k-points, further k-points of its own for the field's response): 29 s on 16 vCPUs (AMD EPYC).", "pydefect, finite-size charge corrections, 23 runs: 2 to 3 s each on 4 vCPUs (AMD EPYC), summing to 53 s.", "Its runs, timed or not, include those on the perfect crystal, and the semilocal search for the defect's structures."]}}